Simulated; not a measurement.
{"formula": "NaSmSe2", "space_group": "R-3m", "property": "doping limits", "method": {"name": "r²SCAN+rVV10 supercells of the charged native defects, at one k-point, corrected for their size, and set against HSE06's band edges", "program": "VASP 6.6.1, with our DFT code for the band edges and the permittivity, and pydefect 0.10.1 for the correction", "known_error": "Where two crystals' limits differed by 0.75 eV or more, the one with the lower value had reached the higher measured carrier density in 26 of 26 p-type pairs, mostly against three oxides, and 36 of 47 n-type ones, and in wide gaps the limits can be too hopeful by 0.7 eV or more."}, "notes": ["The limits are from vacancies of Na, Sm and Se; interstitial Na, Sm and Se; the antisites Se on Na, Se on Sm, Na on Se, Sm on Se, Sm on Na and Na on Sm. Net charges are in brackets, with any spin. With its electrons paired, each is taken at its usual charges, or, if it has none, at growing charges of both signs, up to one that is too great for it, and beyond 4 only as far as its ions' full charges lead. Unpaired electrons are tried where one of those states has a level for them. A listed state needn't be the defect's stable one anywhere in the gap, and at a high charge may include carriers that the host traps beside it. The supercell has 48 atoms, and its images lie 11.1 Å apart. There, at one mean-value k-point, away from Γ, VASP relaxed 68 defect structures with PBEsol, and then, with r²SCAN+rVV10, each defect's best at each charge that it held. A relaxation stops, often at its first step in the second functional, once it is predicted to gain under 4 meV more in the first or 8 meV in the second, and that gain is counted. One that runs out of steps may have up to 50 meV left. The size correction (after Kumagai and Oba) uses a static permittivity of 9.2 to 16.2 by axis.", "A limit is the Fermi level at which the first of these native defects costs nothing, and says nothing of whether a dopant dissolves or is shallow.", "The remaining notes are on the crystal's structure and ground state.", "Sm is calculated as trivalent, with its 4f electrons held in the core, so their moment and levels are left out. Its PAW file is pslibrary's, regenerated with an added f projector that was set by agreement with VASP.", "Sm's empty 4f level may really lie below the conduction band, and narrow the gap.", "The gap in r²SCAN+rVV10 is usually too narrow, unless a real 4f level lies inside it."], "values": {"host_band_gap_eV": 2.54, "p_type_limit_above_valence_band_eV": 0.39, "n_type_limit_below_conduction_band_eV": -0.37, "growth_for_these_limits": "the best for each doping"}, "structure": {"cell": {"a": 4.191, "c": 20.617}, "sites": [["Na", "3a", 0, 0, 0], ["Sm", "3b", 0, 0, 0.5], ["Se", "6c", 0, 0, 0.2458]], "relaxed_in": "r²SCAN+rVV10", "starting_structure": "a calculated one from the Materials Project"}, "ground_state": {"method": "r²SCAN+rVV10", "program": "our DFT code", "energy_above_hull_meV_per_atom": 0, "magnetic_order_without_4f_moments": "none"}, "notes_on_the_results": {"notes": ["Aligned by the mean electrostatic potential, HSE06's valence-band top lies 0.27 eV below r²SCAN+rVV10's, and its conduction-band bottom 0.17 eV above r²SCAN+rVV10's, whose gap is 2.10 eV with the supercell's settings. The 4f electrons of Sm are held in the core, so any band edge, level or trapping that they would bring is left out. The chemical potentials are bounded by the crystal's competing phases, calculated in our DFT code with r²SCAN+rVV10 at 0 K. Any lower form of its own formula is ignored.", "p-type limit: 0.39 eV, counted from the valence-band top into the gap. With the Fermi level there, Sm on Na (2+) costs nothing. This is in the growth that favours p-type doping most, with chemical potentials, counted from the elements at 0 K, of −1.88 eV for Na, −5.84 eV for Sm and −0.10 eV for Se, in equilibrium with solid Na₂Se₃ (structure by analogy) and solid Na₂Se₂ from the Materials Project.", "In that growth, with the Fermi level at the valence-band top, the formation energies, in the order in which the donors would pin it, are −0.78 eV for Sm on Na (2+), 1.01 eV for Se on Na (3+), 0.41 eV for Se on Sm (+), 0.48 eV for interstitial Na (+), 0.97 eV for the Se vacancy (2+), 1.91 eV for Na on Se (3+), 1.36 eV for Se on Na (2+, spin 1/2), 2.32 eV for interstitial Sm (3+), 5.44 eV for Sm on Se (5+), 5.58 eV for Sm on Se (4+, spin 1/2), 2.84 eV for Na on Se (2+, spin 1/2), 1.70 eV for Se on Na (+), 6.71 eV for Sm on Se (3+), 8.43 eV for Sm on Se (2+, spin 1/2), 4.64 eV for Na on Se (+) and 10.42 eV for Sm on Se (+, spin 1). For a lower form of Sm on Se (5+) there is only a rough estimate from PBEsol, by which it would pin the Fermi level later. Sm on Na (2+) has 6 Se at 2.94 Å, where Na had 6 Se at 3.02 Å.", "n-type limit: −0.37 eV, counted from the conduction-band bottom into the gap, and so inside the band. Only with the Fermi level there would Na on Sm (2−) cost nothing. In a gap this wide, the error in that edge leaves it open whether n-type doping is hindered. This is in the growth that favours n-type doping most, with chemical potentials, counted from the elements at 0 K, of −0.16 eV for Na, −0.87 eV for Sm and −3.44 eV for Se, in equilibrium with solid Na₂Se from the Materials Project and solid NaSm₃Se₄ from Alexandria. The limit depends on how stable solid NaSm₃Se₄ really is, for which only a predicted structure was used.", "In that growth, with the Fermi level at the conduction-band bottom, the formation energies, in the order in which the acceptors would pin it, are 0.74 eV for Na on Sm (2−), 2.98 eV for the Sm vacancy (3−), 1.32 eV for the Na vacancy (−), 8.72 eV for Se on Sm (5−), 5.39 eV for Se on Na (3−), 7.79 eV for Se on Sm (4−, spin 1/2), 6.12 eV for Sm on Se (3−), 6.99 eV for Se on Sm (3−), 4.87 eV for interstitial Se (2−), 4.88 eV for the Sm vacancy (2−, spin 1/2), 5.52 eV for Sm on Se (2−, spin 1/2), 5.67 eV for Se on Na (2−, spin 1/2), 7.92 eV for Se on Sm (2−, spin 1/2), 5.04 eV for Sm on Se (−), 5.32 eV for interstitial Se (−, spin 1/2), 5.76 eV for Se on Na (−) and 8.87 eV for Se on Sm (−). Where a defect costs more at a greater charge, by these energies it never takes that charge with the Fermi level in the gap. Na on Sm (2−) has 6 Se at 3.01 Å, where Sm had 6 Se at 2.92 Å.", "HSE06 often falls short in a gap this wide. DD-RSH-CAM, a hybrid whose exact exchange follows the crystal's screening in r²SCAN, puts the band edges 3.0 eV apart, by our DFT code and without spin–orbit coupling. With its edges in place of HSE06's, the same defects would give a p-type limit of 0.66 eV and an n-type limit of −0.17 eV. In our tests on four oxides and nitrides, published n-type limits lay within about 0.2 eV of DD-RSH-CAM's, and three p-type ones between the two hybrids'.", "Se on Sm (3+) and Se on Sm (2+) are left out, since each doesn't hold that charge here, and takes electrons from the valence band or from distant atoms. The Se vacancy (2−), the Se vacancy (−) and Na on Se (−) are left out, since each doesn't hold that charge here, and gives electrons to the conduction band or to distant atoms. Whether a defect holds a charge was tested only in PBEsol or r²SCAN, so a state that is left out might be held with the Fermi level between r²SCAN's band edge and HSE06's. The n-type limit lies beyond r²SCAN's own band edge, so such a state could pin the Fermi level sooner. A hole or an electron in a wide orbital that is made of a band's own states is taken to move with that band's edge from r²SCAN to HSE06. The formation energies above include that change, which is 0.27 eV for the Sm vacancy (2−, spin 1/2), 0.34 eV for Sm on Se (−), 0.34 eV for Sm on Se (3−) and 0.34 eV for Sm on Se (2−, spin 1/2).", "The remaining notes are on the crystal's structure and ground state.", "An estimate puts this formula's other structure higher. It rests on a stored DFT result in VASP's r²SCAN+rVV10, shifted by a fit to the scale of our DFT code's r²SCAN+rVV10. Only the shift depends on a structure that a learned potential relaxed."]}, "run_times": {"this_property": ["Our DFT code, r²SCAN single point, 2 runs (4 atoms): 6 s (108 k-points) and 8 s (392 k-points) on 4 vCPUs (AMD EPYC).", "Our DFT code, r²SCAN single point with band energies, 3 runs (4 atoms): from 5 s (196 k-points, bands at 4 k-points) to 9 s (108 k-points, bands at 68 k-points) on 4 vCPUs (AMD EPYC), summing to 20 s.", "Our DFT code, HSE06 single point with band energies (4 atoms, 108 k-points, bands at 1 k-point): 18 s on 16 vCPUs (AMD EPYC).", "Our DFT code, r²SCAN DFPT Γ-point phonons, permittivity and Born charges with their ground state (4 atoms, 196 k-points, 256-point k-mesh for the field's response in a reduced basis, 1,944-point k-mesh for the sum of the electric susceptibility): 4.8 min on 4 vCPUs (AMD EPYC).", "pydefect, finite-size charge corrections, 104 runs: 2 to 4 s each on 4 vCPUs, summing to 4.0 min.", "Our DFT code, r²SCAN DFPT permittivity and Born charges with their ground state (4 atoms, 196 k-points, 256-point k-mesh for the field's response in a reduced basis, 1,944-point k-mesh for the sum of the electric susceptibility): 3.4 min on 4 vCPUs (AMD EPYC).", "Our DFT code, RPA@r²SCAN dielectric matrix at one q-point with its ground state (4 atoms, 4 k-points, 938 empty bands, 150 eV screening cutoff): 13 s on 16 vCPUs (Intel Xeon).", "Our DFT code, DD-RSH-CAM single point (4 atoms, 108 k-points): 17 s on 16 vCPUs (AMD EPYC).", "Its runs, timed or not, include those on the perfect crystal, and any on an element, but not those behind its hull of competing phases."]}}